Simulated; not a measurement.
{"material": "amorphous Zn₆₀Al₄₀ oxide", "nominal_atomic_percent": {"Al": 18.18, "O": 54.55, "Zn": 27.27}, "how_its_cells_were_made": "The learned potential PET-MAD-S 1.6 cooled 6 melts of about 99 atoms (starting temperature 2900 to 3300 K) at 66 to 190 K/ps, with its pressure corrected to DFT's, to 45% of their starting temperature, and then to 300 K in a few ps. VASP, in r²SCAN+rVV10 without spin, then relaxed each glass's atoms and volume at 0 K. Springs kept the hot anions from pairing. So fast a quench leaves more disorder than a real glass has, and the composition may really crystallise or unmix.", "cells": 6, "density": {"method": "The volume that VASP's r²SCAN+rVV10 gave after the learned potential's quench.", "known_error": "It was 4% from the measured density (root mean square) in 45 oxide glasses and dense films.", "g_per_cm3": 4.45}, "thermal_conductivity": {"method": "Calculated by the harmonic theory of Allen and Feldman, in r²SCAN+rVV10 without spin, by our plane-wave PAW DFT code. That relaxed each cell's atoms again at its volume, to 0.003 eV/Å, and found its force constants by perturbation theory, at 500 eV and Γ. They were interpolated to 4×4×4 wavevectors, with the long-ranged forces of the Born charges. A mode's diffusivity sums its couplings to the others by the heat flux, and we gave that sum's delta function a Gaussian's standard deviation of 1.2 meV, which is four spacings of the lower half of the modes. The modes have Bose–Einstein statistics, and the structure is frozen at every temperature. Anharmonicity, the long free paths of sound waves, any electrons' heat and a film's interfaces are left out.", "known_error": "It usually reads low, and it failed its check on films. For about 55 bulk oxide glasses at room temperature, it gave a median 0.8 of the measured value, and 0.65 to 1.1 for eight in ten. About a quarter of those were measured as diffusivities, which we multiplied by our own heat capacities. For 19 oxide and nitride films the median was 0.8 too, but that range was 0.5 to 1.6, and it predicted the changes between one laboratory's films no better than assuming none. In–Zn and In–Ga–Zn oxides read 0.45 to 0.75, and no oxide of Hf or Zr could be checked. Other temperatures are nearly unchecked, and the cold values can be much lower still, as Si₃N₄'s was at 100 K.", "numerical_tests": "In tests on three to fourteen oxide cells each, other k-points, a higher cutoff or HSE06 moved the value at 300 K by under 2%. Twice the atoms moved Al₂O₃'s by 2%, and SiO₂'s by −1 ± 8%. VASP's force constants, with our own sum, agreed within 3% in two cells.", "cautions": ["Some of these results are doubtful; see the notes after them."], "at_300_k_w_per_m_k": 0.837, "its_standard_error_over_the_cells": 0.008, "by_cell_at_300_k_w_per_m_k": {"1": 0.866, "2": 0.853, "3": 0.83, "4": 0.842, "5": 0.821, "6": 0.81}, "thermal_diffusivity_at_300_k_mm2_per_s": 0.324, "by_temperature_w_per_m_k": {"100 K": 0.442, "150 K": 0.597, "200 K": 0.706, "250 K": 0.782, "300 K": 0.837, "400 K": 0.906, "500 K": 0.946, "600 K": 0.97}, "notes_on_the_results": {"cautions": ["In cell 2, the Bragg reflections are near or over our limit for a glass, so there may be some crystalline order."]}}, "minimum_thermal_conductivity": {"method": "Cahill and Pohl's formula, for comparison, with the speeds of sound from Voigt's averages of VASP's r²SCAN+rVV10 elastic constants. For those a learned potential proposed how the ions follow a strain.", "known_error": "For about 75 oxides and nitrides, the value at 300 K was a median 1.0 times the measured one, and 0.7 to 1.6 for eight in ten. Such cells' Young's moduli average about a fifth under the measured ones, so the speeds are probably a tenth low.", "longitudinal_and_transverse_speeds_km_per_s": [6.05, 3.04], "at_300_k_w_per_m_k": 1.1, "at_high_temperature_w_per_m_k": 1.3}, "thermodynamics": {"method": "Our harmonic sums over the same r²SCAN+rVV10 modes of our DFT code, at constant volume.", "known_error": "They weren't checked against measurements. They leave out anharmonicity, expansion, the glass transition and the configurational entropy.", "heat_capacity_j_per_g_k": {"100 K": 0.243, "150 K": 0.359, "200 K": 0.453, "250 K": 0.525, "300 K": 0.58, "400 K": 0.653, "500 K": 0.696, "600 K": 0.722}, "vibrational_entropy_at_300_k_j_per_k_and_mole_of_atoms": 19.2, "zero_point_energy_mev_per_atom": 72.7}, "vibrations": {"method": "Our sums over the same harmonic r²SCAN+rVV10 modes and Allen–Feldman diffusivities of our DFT code, with the cells pooled. A participation ratio is 1 where all atoms share a mode's energy equally.", "known_error": "They weren't checked against measurements. In four cells of various glasses, VASP's wavenumbers agreed within about 5 cm⁻¹ (root mean square). So small a cell describes the lowest band poorly, and overstates a localised mode's participation ratio.", "columns": ["per cent of the modes", "their mean diffusivity in mm²/s", "per cent of the conductivity at 300 K", "their mean participation ratio at Γ", "per cent of the infrared intensity at Γ, by the Born charges of every cell"], "by_wavenumber_per_cm": {"0 to 50": [1.1, 1.078, 4.9, 0.07, 0.1], "50 to 100": [7.9, 0.462, 15.1, 0.23, 0.9], "100 to 150": [10.9, 0.401, 17.8, 0.29, 1.7], "150 to 200": [8.7, 0.385, 13.4, 0.37, 2.7], "200 to 250": [7.6, 0.36, 10.5, 0.42, 3.6], "250 to 300": [6.5, 0.304, 7.2, 0.42, 3.6], "300 to 350": [6.3, 0.271, 5.9, 0.38, 5.1], "350 to 400": [6.9, 0.265, 5.9, 0.37, 7.5], "400 to 450": [6.0, 0.258, 4.7, 0.34, 7.0], "450 to 500": [5.6, 0.243, 3.8, 0.31, 8.4], "500 to 550": [5.1, 0.21, 2.8, 0.25, 8.2], "550 to 600": [4.9, 0.187, 2.1, 0.21, 7.8], "600 to 650": [4.5, 0.173, 1.6, 0.19, 6.1], "650 to 700": [3.6, 0.152, 1.0, 0.16, 7.6], "700 to 750": [3.5, 0.136, 0.8, 0.14, 7.4], "750 to 800": [4.1, 0.161, 1.0, 0.16, 9.1], "800 to 850": [3.6, 0.169, 0.8, 0.14, 7.3], "850 to 900": [2.2, 0.187, 0.5, 0.08, 4.5], "900 to 950": [0.7, 0.092, 0.1, 0.04, 1.0], "950 to 1000": [0.1, 0.026, 0.0, 0.02, 0.3]}}, "dielectric_response": {"method": "Perturbation theory in r²SCAN+rVV10 by our DFT code, on a shifted 2×2×2 mesh, with the ions' part from the harmonic modes at Γ. One soft mode can dominate that part in a cell, so these are medians over every cell.", "known_error": "These weren't themselves checked against measurements. In 356 oxide cells both constants were a median 2% above those of a method in VASP, whose static constant erred by about 25% against measured oxides. That one was 1.6 to 1.8 times too high for five of nine films with much La or Zr, and only 0.4 to 0.6 of the four highest measured constants, those of Nb₂O₅, SrTa₂O₆, LaLuO₃ and a bismuth borate.", "electronic_dielectric_constant": 3.38, "static_dielectric_constant": 10.5, "mean_born_charges_e": {"Al": 2.7, "O": -1.92, "Zn": 2.06}}, "notes_on_the_results": {"remarks": ["1 of the 6 melts showed Bragg peaks at first, and ended amorphous only when cooled again, faster."]}, "run_times": ["r²SCAN+rVV10 relaxation, perturbation theory with a field and Allen–Feldman sums in our DFT code, 6 runs (99 atoms): 405 to 512 s each on 16 vCPUs (AMD EPYC)."]}